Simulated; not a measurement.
{"formula": "Rb4AuBrCl2", "space_group": "I4/mmm", "property": "Bader charges", "method": {"name": "r²SCAN+rVV10, with Bader's analysis of the density", "program": "our DFT code", "known_error": "In our tests on over 100 crystals, our DFT code's and VASP's mean charges of an element differed by 0.01 e in the median, and by about 0.3 e at most, in perchlorates, where our DFT code's match a calculation with all the electrons."}, "notes": ["A Bader charge is not an oxidation state: in a salt it's usually smaller, and in an alloy it also counts how the atoms share the space.", "Our own script averages the atoms' charges, and gives any maximum of the density on a bond between two like atoms of a non-metal or metalloid to those atoms.", "The values leave out spin–orbit coupling.", "The remaining notes are on the crystal's structure and ground state.", "In our tests on compounds of Rh, Ir, Pd, Pt or Au with oxygen or a halogen, the gap in r²SCAN+rVV10 was typically 30 to 50% narrower than HSE06's, which may itself be too wide.", "With spin–orbit coupling a gap in r²SCAN+rVV10 is usually too narrow, so it needn't be nearer the real one than the gap without."], "structure": {"cell": {"a": 6.704, "c": 13.417}, "sites": [["Rb", "4c", 0, 0.5, 0], ["Rb", "4e", 0, 0, 0.2506], ["Au", "2a", 0, 0, 0], ["Br", "2b", 0, 0, 0.5], ["Cl", "4d", 0, 0.5, 0.25]], "relaxed_in": "r²SCAN+rVV10", "starting_structure": "a calculated one from the Alexandria database"}, "values": {"mean_charges_e": {"Rb": 0.83, "Au": -0.78, "Br": -0.82, "Cl": -0.86}, "mean_basin_volumes_Å3": {"Rb": 29.2, "Au": 49.7, "Br": 46.5, "Cl": 42.3}}, "ground_state": {"method": "r²SCAN+rVV10", "program": "our DFT code", "energy_above_hull_meV_per_atom": 45, "magnetic_order": "none"}, "run_times": {"this_property": ["Our DFT code, r²SCAN+rVV10 single point with Bader charges (8 atoms, 147 k-points): 28 s on 4 vCPUs (Intel Xeon)."]}}